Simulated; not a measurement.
{"formula": "GdRu2SiC", "space_group": "Cmcm", "property": "plasma frequency and Fermi velocity", "method": {"name": "r²SCAN", "program": "The DFT code and BoltzTraP2 26.3.1", "known_error": "In our tests on 28 metals, its plasma frequencies missed the measured ones by 13% in the median and were mostly too high, most of all in the magnets Fe and FeSn, at 1.7 and 2.6 times the measured."}, "notes": ["BoltzTraP2 interpolated the bands from 4047 irreducible k-points. The sums over the Fermi surface are at 300 K, without spin–orbit coupling. The plasma frequency is Drude's, unscreened. All electrons are taken to have one mean free path λ, which isn't calculated. Correlations that make electrons heavier are left out.", "These are the figures of the magnetic order that is given, and can change much with that order.", "The remaining notes are on the crystal's structure and ground state.", "r²SCAN can choose the wrong magnetic order in a metal."], "structure": {"cell": {"a": 3.835, "b": 11.052, "c": 7.133}, "sites": [["Gd", "4c", 0, 0.4509, 0.25], ["Ru", "8f", 0, 0.1642, 0.0574], ["Si", "4c", 0, 0.7297, 0.25], ["C", "4a", 0, 0, 0]], "relaxed_in": "r²SCAN", "starting_structure": "a measured one from the Crystallography Open Database"}, "values": {"plasma_frequency_eV": 3.1, "rms_fermi_velocity_1e5_m_per_s": 3.54, "resistivity_times_mean_free_path_1e-16_ohm_m2": 19.4, "lowest_plasma_frequency_eV": 2.51, "highest_plasma_frequency_eV": 3.65, "resistivity_times_mean_free_path_along_best_axis_1e-16_ohm_m2": 14.1, "resistivity_times_mean_free_path_along_worst_axis_1e-16_ohm_m2": 27.7}, "ground_state": {"method": "r²SCAN", "program": "dft", "energy_above_hull_meV_per_atom": 0, "magnetic_order": "antiferromagnetic"}, "notes_on_the_results": {"notes": ["The plasma frequency is 3.65 eV along c, 3.02 along a and 2.51 along b, with a root mean square of 3.10. On their own k-mesh, these sums have 0.44 states per eV and atom at the Fermi level.", "The resistivity times λ is 14.1 × 10⁻¹⁶ Ω m² along c, 20.9 along a and 27.7 along b, with a harmonic mean of 19.4."]}, "run_times": {"this_property": ["r²SCAN single point with band energies, 23 runs (20 atoms, 400 k-points, spin-polarised): from 73 s (bands at 78 k-points) to 3.8 min (bands at 354 k-points) on 16 vCPUs (AMD EPYC), summing to 48 min.", "BoltzTraP2, band interpolation and Boltzmann transport, 4 runs (20 atoms, 20 bands): from 4 s (545 irreducible k-points) to 14 s (1,418 irreducible k-points) on 4 vCPUs (AMD EPYC), summing to 30 s.", "BoltzTraP2, band interpolation and Boltzmann transport (20 atoms, 20 bands, 4,047 irreducible k-points): 57 s on 32 vCPUs (AMD EPYC).", "Together these used 13 vCPU-hours."]}}